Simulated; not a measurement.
{"material": "amorphous SiO₂/largely crystalline HfO₂ with an oxide layer of 75% La and 25% Nb", "family": "dipole layers between amorphous silica and largely crystalline hafnia", "design": {"dopant": "Nb", "codopant": "La", "share": 75}, "added_cations_1e14_per_cm2": {"La": 5.44, "Nb": 1.81}, "method": "Learned potentials made this structure. NEP89 quenched the two films, and PET-MAD relaxed them, and then, with every mass set to 25 u, melted the middle of the stack at 5000 K, held it at 3200 K for 4.5 ps, cooled it to 1400 K in 9 ps and then to 100 K, and relaxed it. r²SCAN at 500 eV (PAW, Γ point, dipole correction) then relaxed it for up to 12 steps, towards 0.12 eV/Å. Atoms tagged 0 stayed where the potentials put them, and those tagged 2 moved as one body. The undoped stacks' and crystalline oxides' values were calculated beforehand in the DFT code, with the same PAW files. A threshold shift is the vacuum step of a blank, which is the same stack with a layer of HfO₂, less this stack's.", "check_against_measurements": "This method missed its check: for six elements, differences between mean shifts were 0.32 V off, where 0.25 was allowed and predicting no change gives 0.44. That supports a large change's direction, and not its size. The other quantities are unchecked. No measured shift was compared for Nb.", "limits": "There is no silicon channel, gate metal or fixed charge, and the layer was put at the interface by hand. The potentials have no explicit long-range electrostatics. PET-MAD's energies favour large dipoles more than r²SCAN's do, so it probably exaggerates differences between layers. The slab's free faces can set its gap. The melt's height is fixed by an assumed volume for each oxide, which the added thickness mostly repeats.", "note": "This is one small glass. Its step scatters from glass to glass by 0.6 to 1.2 V, depending on the layer, so only the mean of many is a prediction. A state's shares are as the DFT code divides it among the atoms, and another division would give other shares.", "zero_of_the_shifts": "The blank only adds HfO₂ to HfO₂, which should shift nothing, yet its vacuum step lies 0.26 ± 0.05 V from that of the stack with no layer, for an unknown cause. So the zero of these shifts is unsure by about that much, and those from the blank were mostly more negative than the measured ones.", "threshold_shift_of_all_cells_V": {"mean": -0.548, "standard_error": 0.065, "cells": 128, "mean_from_the_stack_with_no_layer": -0.283}, "r2SCAN": {"vacuum_step_hafnia_less_silica_eV": -0.729, "slab_gap_eV": 3.686, "highest_filled_state_shares": {"Si": 0.02, "O": 0.93, "Hf": 0.01, "La": 0.04, "Nb": 0.01}, "lowest_empty_state_shares": {"Si": 0.01, "O": 0.32, "Hf": 0.04, "La": 0.02, "Nb": 0.61}, "threshold_shift_V": -0.744, "largest_force_left_eV_per_angstrom": 0.091, "dopants": {"La": {"effective_coordination_number": 4.45, "oxygen_bond_angstrom": 2.379, "share_of_its_oxygens_on_Si": 0.5, "share_of_its_oxygens_on_Hf": 0.33}, "Nb": {"effective_coordination_number": 4.35, "oxygen_bond_angstrom": 1.911, "share_of_its_oxygens_on_Si": 0.2, "share_of_its_oxygens_on_Hf": 0.6}}, "Si_O_Si_bridges": 42, "oxygens_on_one_Si": 11, "O_O_bonds": 0}, "structure_from_the_learned_potentials": {"cell_angstrom": [10.5, 10.5, 30.0], "elements": "Si Si O O O O O Si O O Si O O O Si O O O Si O O Si Si O O O O Si O O O O Si O Si O Si O Si O O O O O Si O Si Si Si O O Si Si O O O O O O Si O O O O O Si O Si Si O Si O O O O Hf O Hf Hf Hf O O O O O O Hf Hf Hf O O O Hf Hf Hf O O O O O Hf O O O O Hf Hf O O Hf O Hf O O O Hf Hf O O O Hf Hf O O Hf O Hf Hf O Hf O Hf O O O O O O O O O O O O O O La Nb O O O O O O O O La O Nb La O O La La La O", "tags": "0001110101000000110010010001101100011110110111111000000001011011000101102221221221121121121221121121222211112222121212121211112221221111111122221111111111111111111111", "positions_angstrom": [[7.484, 8.54, 6.392], [7.099, 0.85, 6.381], [1.597, 6.34, 6.05], [5.972, 9.991, 12.485], [5.017, 5.159, 12.228], [0.446, 9.032, 11.629], [4.735, 9.194, 9.059], [1.415, 1.079, 14.739], [6.748, 2.186, 5.514], [1.606, 1.371, 13.135], [2.865, 2.581, 6.517], [6.34, 3.605, 7.625], [8.898, 7.745, 6.439], [1.711, 3.65, 6.08], [1.023, 4.974, 6.691], [5.766, 0.5, 7.28], [2.709, 3.945, 14.072], [8.177, 5.173, 12.933], [5.43, 6.338, 6.156], [4.28, 2.982, 5.877], [6.713, 3.157, 11.697], [6.027, 9.98, 8.531], [9.657, 0.68, 8.211], [8.21, 2.76, 13.693], [5.428, 6.012, 7.771], [2.886, 7.628, 8.007], [1.308, 4.886, 8.293], [3.754, 2.789, 14.322], [0.887, 5.995, 10.834], [9.919, 5.189, 6.5], [6.685, 0.034, 9.903], [2.404, 7.376, 12.739], [6.574, 5.019, 8.408], [10.076, 2.051, 9.005], [5.82, 3.424, 6.084], [1.486, 3.133, 10.353], [6.898, 9.541, 11.234], [4.103, 1.817, 12.969], [2.008, 8.634, 11.845], [6.456, 7.503, 5.726], [3.008, 1.192, 10.63], [9.468, 3.463, 11.291], [7.07, 8.876, 7.94], [0.998, 10.112, 15.209], [5.523, 4.153, 11.112], [6.388, 4.926, 9.964], [8.185, 3.671, 12.363], [2.922, 0.943, 12.248], [9.866, 10.07, 10.989], [3.097, 2.569, 8.116], [2.08, 8.963, 5.92], [1.762, 10.338, 6.751], [2.645, 7.499, 6.402], [8.332, 1.097, 7.4], [2.472, 10.2, 8.195], [7.482, 9.965, 5.58], [10.321, 6.966, 8.45], [2.578, 8.447, 10.327], [4.007, 6.961, 5.713], [0.773, 6.006, 9.319], [0.332, 2.028, 15.489], [2.395, 1.121, 5.996], [9.65, 10.009, 9.357], [4.244, 3.45, 10.325], [0.201, 0.15, 7.08], [9.241, 6.435, 7.329], [7.943, 5.784, 8.02], [10.49, 2.456, 10.517], [3.154, 8.936, 8.928], [10.444, 1.047, 11.296], [2.966, 2.616, 9.783], [5.884, 4.93, 5.428], [5.68, 4.177, 22.556], [5.682, 7.678, 22.549], [8.208, 0.684, 22.75], [0.098, 7.604, 20.423], [8.205, 7.682, 22.747], [4.424, 0.677, 24.133], [5.693, 0.596, 20.4], [9.673, 4.18, 24.145], [2.954, 7.674, 22.74], [9.312, 7.458, 18.718], [8.208, 2.255, 16.878], [0.433, 0.69, 22.552], [5.386, 10.404, 15.888], [1.544, 5.98, 20.822], [4.425, 4.175, 24.138], [8.247, 2.45, 19.017], [2.928, 9.343, 19.388], [5.714, 2.429, 24.513], [6.754, 8.018, 18.756], [0.429, 4.178, 22.562], [9.674, 7.681, 24.134], [7.968, 5.854, 18.864], [0.106, 4.274, 20.414], [3.274, 2.423, 24.568], [2.019, 0.734, 19.097], [1.572, 9.415, 20.914], [0.465, 9.432, 24.496], [3.959, 4.587, 19.511], [1.842, 9.428, 23.029], [0.432, 7.676, 22.551], [2.958, 0.681, 22.742], [3.275, 9.425, 24.554], [9.281, 4.294, 18.774], [0.341, 0.775, 20.338], [5.617, 3.978, 20.442], [6.791, 3.981, 18.882], [8.524, 5.936, 24.566], [9.677, 0.682, 24.136], [5.684, 0.688, 22.554], [1.838, 2.428, 23.042], [1.479, 7.782, 18.875], [5.713, 9.429, 24.5], [4.419, 2.236, 20.423], [7.09, 5.93, 23.038], [2.843, 2.712, 19.243], [8.205, 4.181, 22.759], [1.49, 4.221, 18.83], [3.275, 5.93, 24.564], [5.654, 7.877, 20.478], [7.092, 9.432, 23.037], [1.584, 2.517, 20.903], [7.142, 5.973, 17.041], [8.337, 9.395, 18.824], [6.91, 2.363, 20.889], [4.422, 7.675, 24.128], [1.837, 5.925, 23.041], [8.526, 9.431, 24.565], [2.637, 5.988, 18.836], [0.464, 5.932, 24.512], [7.09, 2.432, 23.044], [2.982, 1.499, 15.24], [5.676, 6.814, 14.716], [6.938, 9.423, 20.922], [2.961, 9.394, 17.158], [4.08, 7.463, 19.287], [6.56, 5.952, 20.664], [9.586, 2.458, 20.597], [4.358, 9.48, 20.85], [8.526, 2.43, 24.572], [5.713, 5.929, 24.505], [0.466, 2.427, 24.515], [2.954, 4.177, 22.756], [2.974, 9.833, 12.438], [8.452, 9.843, 11.7], [0.727, 8.138, 16.436], [9.404, 0.956, 16.318], [9.438, 5.933, 20.718], [9.222, 9.563, 17.046], [3.816, 2.248, 17.564], [9.8, 1.037, 18.536], [6.564, 8.0, 11.01], [3.1, 6.401, 17.002], [9.649, 9.506, 20.337], [0.368, 6.593, 14.979], [6.958, 4.86, 14.95], [4.654, 10.478, 18.659], [4.004, 0.48, 16.91], [5.176, 7.518, 16.788], [5.236, 3.075, 14.877], [8.509, 0.305, 14.919], [1.074, 5.444, 13.343], [5.035, 7.427, 12.59], [6.581, 1.116, 13.965], [7.18, 0.628, 18.964]]}, "structure_after_r2SCAN": {"cell_angstrom": [10.5, 10.5, 30.0], "elements": "Si Si O O O O O Si O O Si O O O Si O O O Si O O Si Si O O O O Si O O O O Si O Si O Si O Si O O O O O Si O Si Si Si O O Si Si O O O O O O Si O O O O O Si O Si Si O Si O O O O Hf O Hf Hf Hf O O O O O O Hf Hf Hf O O O Hf Hf Hf O O O O O Hf O O O O Hf Hf O O Hf O Hf O O O Hf Hf O O O Hf Hf O O Hf O Hf Hf O Hf O Hf O O O O O O O O O O O O O O La Nb O O O O O O O O La O Nb La O O La La La O", "tags": "0001110101000000110010010001101100011110110111111000000001011011000101102221221221121121121221121121222211112222121212121211112221221111111122221111111111111111111111", "positions_angstrom": [[7.484, 8.54, 6.392], [7.099, 0.85, 6.381], [1.597, 6.34, 6.05], [6.012, 9.923, 12.41], [4.974, 5.05, 12.166], [0.528, 9.152, 11.7], [4.735, 9.194, 9.059], [1.637, 1.467, 14.649], [6.748, 2.186, 5.514], [1.782, 1.621, 13.031], [2.865, 2.581, 6.517], [6.34, 3.605, 7.625], [8.898, 7.745, 6.439], [1.711, 3.65, 6.08], [1.023, 4.974, 6.691], [5.766, 0.5, 7.28], [2.999, 4.108, 14.028], [8.027, 5.34, 12.699], [5.43, 6.338, 6.156], [4.28, 2.982, 5.877], [6.79, 3.122, 11.603], [6.027, 9.98, 8.531], [9.657, 0.68, 8.211], [8.414, 2.991, 13.56], [5.428, 6.012, 7.771], [2.886, 7.628, 8.007], [1.308, 4.886, 8.293], [4.05, 2.946, 14.169], [0.996, 6.039, 10.828], [9.919, 5.189, 6.5], [6.714, 0.067, 9.87], [2.558, 7.494, 12.745], [6.574, 5.019, 8.408], [10.076, 2.051, 9.005], [5.82, 3.424, 6.084], [1.531, 3.152, 10.322], [6.981, 9.552, 11.173], [4.296, 1.937, 12.817], [2.108, 8.754, 11.875], [6.456, 7.503, 5.726], [3.075, 1.2, 10.566], [9.494, 3.613, 11.13], [7.07, 8.876, 7.94], [1.084, 10.582, 15.244], [5.552, 4.089, 11.058], [6.412, 4.944, 9.964], [8.225, 3.834, 12.203], [3.064, 1.054, 12.191], [9.933, 10.159, 11.029], [3.097, 2.569, 8.116], [2.08, 8.963, 5.92], [1.762, 10.338, 6.751], [2.645, 7.499, 6.402], [8.332, 1.097, 7.4], [2.472, 10.2, 8.195], [7.482, 9.965, 5.58], [10.321, 6.966, 8.45], [2.589, 8.519, 10.341], [4.007, 6.961, 5.713], [0.784, 6.014, 9.323], [0.58, 2.497, 15.29], [2.395, 1.121, 5.996], [9.704, 10.042, 9.396], [4.305, 3.43, 10.223], [0.201, 0.15, 7.08], [9.241, 6.435, 7.329], [7.943, 5.784, 8.02], [10.517, 2.524, 10.485], [3.154, 8.936, 8.928], [10.447, 1.16, 11.339], [2.994, 2.622, 9.751], [5.884, 4.93, 5.428], [6.222, 4.522, 22.303], [6.224, 8.023, 22.296], [8.749, 1.029, 22.497], [0.631, 7.938, 20.191], [8.746, 8.027, 22.494], [4.965, 1.022, 23.88], [6.178, 0.939, 20.15], [10.215, 4.525, 23.892], [3.495, 8.019, 22.487], [9.832, 7.812, 18.49], [8.614, 2.634, 16.679], [0.974, 1.035, 22.299], [5.742, 10.605, 15.615], [2.078, 6.317, 20.578], [4.966, 4.52, 23.886], [8.75, 2.798, 18.787], [3.425, 9.656, 19.131], [6.255, 2.774, 24.26], [7.253, 8.32, 18.547], [0.971, 4.523, 22.309], [10.215, 8.026, 23.881], [8.475, 6.195, 18.661], [0.642, 4.61, 20.164], [3.816, 2.768, 24.315], [2.523, 1.075, 18.863], [2.104, 9.732, 20.661], [1.007, 9.777, 24.243], [4.474, 4.922, 19.273], [2.383, 9.773, 22.776], [0.973, 8.021, 22.298], [3.499, 1.026, 22.49], [3.816, 9.77, 24.301], [9.79, 4.639, 18.555], [0.853, 1.115, 20.082], [6.129, 4.318, 20.201], [7.292, 4.322, 18.641], [9.065, 6.281, 24.314], [10.218, 1.026, 23.883], [6.226, 1.033, 22.301], [2.379, 2.773, 22.789], [1.976, 8.089, 18.612], [6.254, 9.774, 24.248], [4.943, 2.575, 20.145], [7.631, 6.275, 22.785], [3.362, 3.062, 18.982], [8.746, 4.526, 22.506], [2.0, 4.561, 18.559], [3.816, 6.275, 24.311], [6.141, 8.21, 20.238], [7.634, 9.777, 22.784], [2.116, 2.876, 20.648], [7.657, 6.294, 16.854], [8.782, 9.735, 18.699], [7.43, 2.71, 20.644], [4.964, 8.02, 23.875], [2.379, 6.27, 22.788], [9.068, 9.776, 24.312], [3.159, 6.309, 18.565], [1.005, 6.277, 24.26], [7.631, 2.776, 22.791], [3.235, 1.713, 15.11], [6.052, 6.828, 14.585], [7.46, 9.757, 20.66], [3.325, 9.744, 16.934], [4.571, 7.791, 19.055], [7.08, 6.287, 20.435], [10.121, 2.793, 20.35], [4.872, 9.823, 20.602], [9.067, 2.775, 24.319], [6.255, 6.274, 24.252], [1.007, 2.772, 24.262], [3.495, 4.522, 22.503], [3.036, 9.966, 12.47], [8.489, 9.969, 11.715], [0.927, 8.427, 16.326], [9.73, 1.235, 16.096], [9.97, 6.276, 20.493], [9.497, 9.873, 16.852], [4.303, 2.563, 17.301], [10.258, 1.325, 18.3], [6.78, 8.008, 10.871], [3.692, 6.677, 16.758], [10.177, 9.841, 20.137], [0.575, 6.755, 14.99], [7.349, 4.871, 14.987], [5.143, 10.773, 18.396], [4.42, 0.77, 16.681], [5.695, 7.838, 16.538], [5.553, 3.131, 14.698], [8.768, 0.599, 14.739], [1.344, 5.562, 13.381], [5.334, 7.272, 12.485], [6.833, 1.207, 13.669], [7.652, 0.975, 18.734]]}, "run_times": ["melt and quench of 2 cells with the learned potential PET-MAD, 64 runs (166 atoms): 2,450 to 6,468 s each on 4 vCPUs (AMD EPYC, Intel Xeon).", "r²SCAN relaxation, 128 runs (166 atoms): 124 to 1,191 s each on 16 vCPUs (AMD EPYC, Intel Xeon).", "HSE06 single point, 4 runs (166 atoms): 526 to 824 s each on 16 vCPUs (AMD EPYC, Intel Xeon)."]}